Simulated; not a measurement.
{"material": "amorphous Hf₀.₉Nd₀.₁O₁.₉₅ on 4H-SiC", "family": "amorphous insulators on GaN and silicon carbide", "design": {"channel": "4H-SiC", "host": "Hf", "guest": "Nd", "share": 0.1, "nitrogen": 0}, "what": "one cell of amorphous Hf₀.₉Nd₀.₁O₁.₉₅", "formula": "Hf32Nd4O70", "method": "Quenched from the melt with the learned potential PET-MAD, which also gave the vibrations, and relaxed with its cell in r²SCAN (our DFT code). The gap with vibrations is from one snapshot, so its difference from the gap at rest is noisy. A gap is at Γ. It passes over one filled level for every 20 anions, and up to as many empty ones that are spread over fewer than ten atoms. The optical permittivity is from r²SCAN in VASP.", "check_against_measurements": {"summary": "Barriers for holes were compared with 18 photoemission values from three groups, mostly of simple oxides on GaN. A change of insulator within one group's values was 0.63 eV off, against 1.03 eV for predicting no change, but among the metal oxides alone it was hardly better than predicting no change. Barriers for electrons failed the same check (1.6 eV off, no better than no change), and oxynitrides, the interface's own dipole and the other properties are unchecked.", "properties": {"barrier for holes": {"bar": "missed, with an error in a change of 0.63 eV, where 0.5 was allowed and predicting no change gives 1.03", "least_change_taken_as_resolved": "0.65 eV"}}, "failed": {"barrier for electrons": "an error in a change of 1.63 eV, against a bar of 0.50 and 1.60 for predicting no change"}}, "known_limit": "Against 12 measured cases on GaN and SiC, ten of this method's conduction edges were within about 0.8 eV, as often high as low. MgO's was about 3 eV too low, and that of an oxide of Al and Ti 1.5 eV too high. So a change in the barrier for electrons between insulators was no better than predicting none. Where our DFT code holds a lanthanide's 4f shell in the core, it uses pslibrary's PAW files with an added f projector. That projector was set by agreement with VASP, so a repeat in VASP isn't wholly independent.", "caveats": ["The learned potential treated Nd as La. DFT has Nd with its 4f shell in the core, so the edges leave out any 4f levels.", "By our own rule, a cell is partly crystallised if its cations' strongest Bragg peak is over half a perfect crystal's. Glassy ones have 0.15 to 0.4 of it, and some lie between.", "The hybrid's gaps of these glasses can miss those of real films by about 2 eV either way. Silica's is 9.9 eV against a measured 8.9 (Afanas'ev and Stesmans, 2000), and MgO's barriers on GaN are 2.3 eV for holes and 0.1 for electrons, against a measured 1.2 and 2.8 (Supardan and colleagues, 2019)."], "quench_ps": 13.8, "partly_crystallised": false, "density_g_cm3": 8.726, "optical_permittivity_zz": 4.136, "gap_ev": {"r2scan": 4.496, "hse06": 5.578, "dielectric_dependent_pbe0": 6.263, "dielectric_dependent_pbe0_with_vibrations": 6.08}, "cations": {"Hf": {"anions_around": 6.156, "median_bond_angstrom": 2.098}, "Nd": {"anions_around": 6.5, "median_bond_angstrom": 2.436}}, "largest_force_left_ev_angstrom": 0.032, "structure_from_learned_potential": {"lattice_angstrom": [[11.23, 0.0, 0.0], [0.0, 11.23, 0.0], [0.0, 0.0, 11.23]], "sites_fractional": [["Hf", 0.1562, 0.5591, 0.8144], ["Hf", 0.5145, 0.2169, 0.4215], ["Hf", 0.6538, 0.7211, 0.9809], ["O", 0.7247, 0.4595, 0.1834], ["O", 0.699, 0.1693, 0.3897], ["Nd", 0.8947, 0.4815, 0.0551], ["O", 0.3869, 0.0009, 0.0871], ["Hf", 0.2031, 0.5682, 0.5346], ["O", 0.6536, 0.8848, 0.3026], ["O", 0.9754, 0.5339, 0.8227], ["O", 0.0813, 0.1462, 0.0656], ["O", 0.0635, 0.1859, 0.3059], ["O", 0.7643, 0.5881, 0.9281], ["Nd", 0.4676, 0.8505, 0.5017], ["O", 0.5712, 0.3249, 0.2872], ["O", 0.278, 0.2444, 0.0164], ["O", 0.4725, 0.0822, 0.8615], ["O", 0.4467, 0.5226, 0.3225], ["O", 0.9829, 0.6261, 0.183], ["Hf", 0.3078, 0.2889, 0.6394], ["O", 0.887, 0.0532, 0.6638], ["Hf", 0.2755, 0.5156, 0.2588], ["O", 0.1473, 0.9622, 0.7128], ["O", 0.0308, 0.8315, 0.302], ["O", 0.4873, 0.04, 0.4201], ["Nd", 0.8462, 0.3916, 0.6743], ["Hf", 0.7456, 0.0647, 0.5541], ["Hf", 0.7707, 0.7339, 0.5243], ["O", 0.3943, 0.8439, 0.3034], ["Hf", 0.5398, 0.4517, 0.1615], ["Hf", 0.8724, 0.6814, 0.811], ["O", 0.3621, 0.4738, 0.1066], ["O", 0.397, 0.1272, 0.6361], ["O", 0.6929, 0.432, 0.4662], ["O", 0.1688, 0.2287, 0.5374], ["O", 0.6007, 0.6845, 0.4453], ["Hf", 0.2135, 0.8049, 0.3051], ["O", 0.208, 0.1757, 0.7697], ["O", 0.7716, 0.7558, 0.1264], ["Hf", 0.897, 0.1329, 0.0501], ["Hf", 0.3284, 0.0081, 0.7616], ["O", 0.2094, 0.994, 0.2787], ["O", 0.7018, 0.307, 0.7765], ["O", 0.3428, 0.5409, 0.8418], ["Hf", 0.3985, 0.0206, 0.2596], ["Hf", 0.0917, 0.8746, 0.8965], ["O", 0.9569, 0.8339, 0.7455], ["Hf", 0.551, 0.0406, 0.0182], ["O", 0.1637, 0.4152, 0.9259], ["O", 0.8962, 0.9853, 0.1763], ["Hf", 0.0203, 0.0139, 0.336], ["O", 0.3751, 0.6211, 0.5543], ["O", 0.573, 0.0865, 0.1915], ["O", 0.8493, 0.0102, 0.4053], ["O", 0.7396, 0.8137, 0.8462], ["Hf", 0.0669, 0.3339, 0.4175], ["Hf", 0.8128, 0.9747, 0.8167], ["O", 0.5703, 0.8727, 0.034], ["O", 0.1357, 0.6735, 0.666], ["O", 0.3544, 0.1958, 0.291], ["O", 0.7402, 0.062, 0.9725], ["O", 0.694, 0.8909, 0.5583], ["O", 0.5028, 0.7024, 0.8918], ["Hf", 0.7575, 0.3426, 0.3189], ["O", 0.9993, 0.2611, 0.7609], ["Hf", 0.736, 0.0414, 0.2639], ["Hf", 0.5675, 0.202, 0.7467], ["O", 0.1583, 0.379, 0.2162], ["O", 0.4216, 0.3165, 0.7821], ["O", 0.2128, 0.4469, 0.6716], ["O", 0.6742, 0.0491, 0.7329], ["O", 0.187, 0.7161, 0.8922], ["Hf", 0.6576, 0.7191, 0.2619], ["O", 0.9641, 0.0204, 0.9091], ["Hf", 0.0812, 0.8381, 0.5937], ["Hf", 0.5316, 0.5136, 0.4966], ["O", 0.3988, 0.8442, 0.7043], ["Hf", 0.4331, 0.6535, 0.7386], ["O", 0.5617, 0.5645, 0.6663], ["Hf", 0.2053, 0.2131, 0.1831], ["O", 0.9247, 0.4228, 0.3174], ["O", 0.1126, 0.8634, 0.0767], ["O", 0.2595, 0.942, 0.9091], ["Hf", 0.9555, 0.7993, 0.1333], ["O", 0.1548, 0.6296, 0.3632], ["O", 0.2669, 0.6818, 0.1831], ["Hf", 0.0531, 0.138, 0.6429], ["O", 0.5305, 0.3555, 0.0138], ["O", 0.023, 0.4975, 0.5056], ["O", 0.9535, 0.7545, 0.9598], ["O", 0.4417, 0.3506, 0.5244], ["O", 0.0613, 0.9988, 0.5048], ["O", 0.9502, 0.7445, 0.5037], ["O", 0.5645, 0.6372, 0.1287], ["Hf", 0.9705, 0.6034, 0.3635], ["O", 0.2265, 0.8118, 0.4856], ["O", 0.9389, 0.2531, 0.5262], ["Hf", 0.1066, 0.2495, 0.9108], ["O", 0.6165, 0.196, 0.5756], ["O", 0.7989, 0.6241, 0.6559], ["O", 0.9333, 0.2938, 0.9814], ["Nd", 0.3496, 0.791, 0.0258], ["O", 0.2329, 0.4258, 0.4242], ["O", 0.8085, 0.205, 0.1913], ["Hf", 0.3685, 0.3833, 0.9455], ["O", 0.8015, 0.6641, 0.3552]]}, "structure_after_r2scan": {"lattice_angstrom": [[11.114, -0.086, 0.179], [-0.086, 10.862, 0.003], [0.179, 0.003, 11.681]], "sites_fractional": [["Hf", 0.1619, 0.5536, 0.8062], ["Hf", 0.5425, 0.2436, 0.4375], ["Hf", 0.6471, 0.7188, 0.9879], ["O", 0.726, 0.467, 0.1707], ["O", 0.7192, 0.1843, 0.3894], ["Nd", 0.9024, 0.4928, 0.044], ["O", 0.3843, 0.0028, 0.0939], ["Hf", 0.1894, 0.5777, 0.5326], ["O", 0.6469, 0.8902, 0.306], ["O", 0.9745, 0.5189, 0.8317], ["O", 0.0733, 0.1404, 0.0663], ["O", 0.0619, 0.1925, 0.3111], ["O", 0.7553, 0.5798, 0.9351], ["Nd", 0.4932, 0.8858, 0.5025], ["O", 0.5696, 0.3161, 0.2749], ["O", 0.2747, 0.2399, 0.0075], ["O", 0.4855, 0.0767, 0.8573], ["O", 0.4371, 0.5184, 0.3189], ["O", 0.97, 0.6204, 0.1922], ["Hf", 0.3117, 0.2905, 0.6495], ["O", 0.9136, 0.006, 0.6556], ["Hf", 0.2663, 0.5158, 0.2513], ["O", 0.1552, 0.9551, 0.7082], ["O", 0.028, 0.8236, 0.2998], ["O", 0.49, 0.0725, 0.411], ["Nd", 0.8695, 0.3895, 0.6914], ["Hf", 0.7842, 0.084, 0.5535], ["Hf", 0.7434, 0.712, 0.5377], ["O", 0.39, 0.863, 0.3354], ["Hf", 0.5372, 0.4423, 0.1551], ["Hf", 0.8675, 0.6692, 0.818], ["O", 0.364, 0.4821, 0.0982], ["O", 0.4109, 0.1242, 0.6387], ["O", 0.6575, 0.4287, 0.4446], ["O", 0.1698, 0.2273, 0.5478], ["O", 0.5798, 0.6987, 0.4292], ["Hf", 0.217, 0.8063, 0.323], ["O", 0.2148, 0.1703, 0.7705], ["O", 0.7685, 0.7626, 0.1261], ["Hf", 0.8895, 0.1308, 0.0491], ["Hf", 0.3366, 0.0088, 0.7637], ["O", 0.2057, 0.9913, 0.2759], ["O", 0.7001, 0.3256, 0.7767], ["O", 0.3489, 0.5369, 0.8217], ["Hf", 0.4006, 0.0376, 0.2598], ["Hf", 0.0943, 0.865, 0.8995], ["O", 0.9623, 0.8231, 0.7676], ["Hf", 0.5494, 0.0494, 0.0193], ["O", 0.1692, 0.4088, 0.9152], ["O", 0.8925, 0.9862, 0.1785], ["Hf", 0.0242, 0.0106, 0.3392], ["O", 0.3656, 0.609, 0.5712], ["O", 0.5802, 0.084, 0.1859], ["O", 0.8522, 0.0081, 0.4042], ["O", 0.7413, 0.8106, 0.8548], ["Hf", 0.0628, 0.3259, 0.4352], ["Hf", 0.8225, 0.9709, 0.8168], ["O", 0.5614, 0.8751, 0.03], ["O", 0.1149, 0.6665, 0.6712], ["O", 0.34, 0.2084, 0.2631], ["O", 0.7402, 0.0614, 0.9658], ["O", 0.6997, 0.8869, 0.5575], ["O", 0.5003, 0.7, 0.8928], ["Hf", 0.7577, 0.3523, 0.3011], ["O", 0.0004, 0.2423, 0.7651], ["Hf", 0.7368, 0.0465, 0.2698], ["Hf", 0.579, 0.2043, 0.7444], ["O", 0.1517, 0.3918, 0.1871], ["O", 0.4261, 0.3141, 0.7837], ["O", 0.2043, 0.4431, 0.6639], ["O", 0.7078, 0.0659, 0.7272], ["O", 0.1978, 0.7103, 0.8905], ["Hf", 0.6571, 0.7195, 0.2618], ["O", 0.9712, 0.0228, 0.9055], ["Hf", 0.0564, 0.8353, 0.6016], ["Hf", 0.5068, 0.532, 0.4798], ["O", 0.4086, 0.8489, 0.695], ["Hf", 0.4457, 0.6694, 0.7345], ["O", 0.5847, 0.6298, 0.6321], ["Hf", 0.1943, 0.2192, 0.1721], ["O", 0.923, 0.4185, 0.3347], ["O", 0.1094, 0.8655, 0.0689], ["O", 0.2627, 0.9424, 0.9066], ["Hf", 0.9555, 0.7962, 0.1353], ["O", 0.1477, 0.6227, 0.3583], ["O", 0.2714, 0.6962, 0.1923], ["Hf", 0.0673, 0.1202, 0.6523], ["O", 0.5264, 0.3406, 0.0144], ["O", 0.0129, 0.4925, 0.5144], ["O", 0.9573, 0.7269, 0.9708], ["O", 0.4345, 0.3583, 0.5306], ["O", 0.0757, 0.9927, 0.4969], ["O", 0.9311, 0.7407, 0.5093], ["O", 0.56, 0.6387, 0.1338], ["Hf", 0.9619, 0.6071, 0.368], ["O", 0.2002, 0.7794, 0.4974], ["O", 0.9247, 0.2247, 0.5468], ["Hf", 0.1062, 0.2367, 0.9122], ["O", 0.6376, 0.2026, 0.5782], ["O", 0.8119, 0.6082, 0.6678], ["O", 0.9359, 0.294, 0.9793], ["Nd", 0.3452, 0.7953, 0.0275], ["O", 0.2179, 0.4229, 0.4132], ["O", 0.8049, 0.2121, 0.1839], ["Hf", 0.3687, 0.3859, 0.9429], ["O", 0.7872, 0.6562, 0.3649]]}, "run_times": ["r²SCAN and HSE06 on the channel's crystal in our DFT code (8 atoms): 8 s on 16 vCPUs (Intel Xeon).", "melt, quench and vibrations of the glass with PET-MAD, 6 runs (106 atoms): 1,720 to 1,969 s each on 4 vCPUs (AMD EPYC).", "r²SCAN relaxation of the glass in our DFT code, 6 runs (106 atoms): 198 to 349 s each on 16 vCPUs (AMD EPYC, Intel Xeon).", "levels of the glass in our DFT code, once with HSE06 and twice with dielectric-dependent PBE0, 6 runs (106 atoms): 651 to 879 s each on 16 vCPUs (AMD EPYC, Intel Xeon).", "melt and quench of the insulator on the channel with PET-MAD, 10 runs (286 atoms): 740 to 1,681 s each on 16 vCPUs (AMD EPYC, Intel Xeon).", "r²SCAN relaxation of the stack in our DFT code, 10 runs (382 atoms): 349 to 724 s each on 16 vCPUs (AMD EPYC, Intel Xeon)."]}